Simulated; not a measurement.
{"formula": "W2MoSe4S2", "space_group": "P3m1", "property": "piezoelectric response", "method": {"name": "r²SCAN+rVV10, from the Berry phases and stresses of strained cells, the Born charges and the vibrations at Γ, at 0 K, with the response to a field in r²SCAN", "program": "dft", "known_error": "In our tests of r²SCAN on three crystals like wurtzite, d₃₃ was 2 to 20% from the measured one, and a soft crystal's coefficients, or those whose electrons' and atoms' parts largely cancel, can be much further off."}, "notes": ["The coefficients are the independent ones of one domain, in Voigt's notation, with x along a and y in the plane of a and b. e is for a held strain, and d for a free crystal. Both change sign in the inverted crystal.", "The values leave out spin–orbit coupling.", "The remaining notes are on the crystal's structure and ground state.", "With spin–orbit coupling a gap in r²SCAN+rVV10 is usually too narrow, so it needn't be nearer the real one than the gap without."], "caution": "Some of these results are doubtful; see the notes after them.", "values": {"largest_longitudinal_e_C_per_m2": null, "largest_longitudinal_d_pC_per_N": null, "largest_shear_d_pC_per_N": null, "size_of_hydrostatic_d_pC_per_N": null, "largest_longitudinal_g_mV_m_per_N": null, "largest_thickness_coupling_k2_percent": null, "largest_shear_thickness_coupling_k2_percent": null, "largest_clamped_film_e31f_C_per_m2": null, "largest_harvesting_figure_GPa": null, "e_C_per_m2": null, "d_pC_per_N": null}, "structure": {"cell": {"a": 3.254, "c": 19.984}, "sites": [["W", "1a", 0, 0, 0], ["W", "1b", "1/3", "2/3", 0.32], ["Mo", "1a", 0, 0, 0.6505], ["Se", "1a", 0, 0, 0.2358], ["Se", "1a", 0, 0, 0.4042], ["Se", "1b", "1/3", "2/3", 0.5667], ["Se", "1b", "1/3", "2/3", 0.7344], ["S", "1b", "1/3", "2/3", 0.0768], ["S", "1b", "1/3", "2/3", 0.9232]], "relaxed_in": "r²SCAN+rVV10", "starting_structure": "a calculated one from the Alexandria database"}, "ground_state": {"method": "r²SCAN+rVV10", "program": "dft", "energy_above_hull_meV_per_atom": 21, "magnetic_order": "none"}, "notes_on_the_results": {"notes": ["No reliable coefficients were found. With the atoms free, the lowest eigenvalue of the elastic constants, which counts a shear's constant twice, is −284.5 GPa, and still −13.3 GPa with the vibrations and strains stiffened by their likely error, so in this method the structure is mechanically unstable. The lowest eigenvalue belongs to the strain ε₄, with x along a and y in the plane of a and b. What the strained cells gave in r²SCAN+rVV10 follows. Those numbers are for a cell that is held in this shape, and don't count as results. Elastic constants, with the atoms free and no field: C₁₁ = 208, C₁₂ = 46.3, C₁₃ = 8.6, C₃₃ = 42.4, C₄₄ = −142 and C₁₄ = −0.5 GPa. Piezoelectric stress coefficients, with x along a and y in the plane of a and b: e₁₅ = 0.04, e₂₂ = −0.17, e₃₁ = 0.00 and e₃₃ = 0.00 C/m².", "The lowest vibration at Γ, at 5 cm⁻¹, is too near zero to tell whether the crystal would distort.", "The remaining notes are on the crystal's structure and ground state.", "At its size, the gap in r²SCAN+rVV10 is typically 20 to 40% too narrow, by our tests, and can be under half the real one."]}, "run_times": {"this_property": ["r²SCAN+rVV10 finite-difference Γ-point phonons with their ground state (9 atoms, 144 k-points): 76 s on 16 vCPUs (AMD EPYC).", "r²SCAN DFPT permittivity and Born charges with their ground state (9 atoms, 144 k-points, further k-points of its own for the field's response): 29 s on 16 vCPUs (AMD EPYC).", "r²SCAN+rVV10 single point with Berry-phase polarisation (9 atoms, 588 k-points): 41 s on 4 vCPUs (Intel Xeon).", "r²SCAN+rVV10 single point with Berry-phase polarisation, 4 runs (9 atoms, 588 k-points): 22 to 27 s each on 16 vCPUs (AMD EPYC), summing to 99 s.", "Together these used 57 vCPU-minutes."]}}